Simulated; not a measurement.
{"formula": "YbB2O4", "space_group": "Pbcn", "property": "lattice thermal conductivity", "of": {"temperature_K": 300}, "method": {"name": "the phonons' Boltzmann equation with three-phonon, four-phonon and isotope scattering but none by electrons, and wave-like tunnelling between branches, on forces from r²SCAN", "program": "The DFT code, and phono3py 4.13, with our own scripts for the force constants, the four-phonon rates and the isotopes' scattering", "known_error": "In our test of r²SCAN near 300 K on 44 crystals that are bonded in three dimensions, it lay typically 13% above single crystals' measured values and 50% above polycrystals', and one in ten was off by a factor of 2. None of those was a metal or a magnet, or held hydrogen. Our first tests had four-phonon rates from the quartic constants alone. With this record's method, on r²SCAN's or r²SCAN+rVV10's forces from the DFT code, 68 crystals' conductivities near 300 K lay a median of 12% above their measured values, and missed them by a factor of 1.3 on average. Most of those have no molecular ion. With these four-phonon rates, θ-TaN's comes out at half its measured value."}, "notes": ["The crystal is taken as perfectly ordered, and any mixing of its elements on one kind of site, as in a solid solution, would usually lower the conductivity, and greatly if their masses differ widely.", "The conductivity is a mean over directions, for the perfect lattice as it is at 0 K, whether or not that survives to this temperature.", "The force constants were fitted to the forces in 50 randomly displaced supercells, without the long-range forces of Born charges, which need a gap.", "In r²SCAN the crystal has no gap, or one of under 0.1 eV. Heat that electrons carry, which is most of a good metal's, is left out, and so is their scattering of phonons. In our test, InAs, InSb and black phosphorus, whose calculated gaps are under 0.1 eV, came within 13% of their measured conductivities. Cu, TiC and θ-TaN came within 15% of the lattice's part in published calculations that have that scattering, but W was 4 times as high. Al was about 2 to 3.5 times as high as published even without it. TiN, HfN, TaC and NbC, which were checked for their high values, were 4 to 9 times as high as published lattice parts.", "The strongest bonds set the cubic forces' share, which says little of a loosely held atom.", "The carriers' medians are weighted by the heat that each mode carries, and that of the free path needn't be the product of the other two. These medians follow whichever modes still carry the heat, so more scattering can raise them.", "The carriers' speed along a direction is only its part that way, and the figures that name no direction are of the mean.", "Branches are counted from the lowest at each wavevector.", "The phonons' mesh has 189 wavevectors, and a listed mode's share of the heat is that of all its equivalent wavevectors together. The modes nearest Γ also stand for the longer waves that the mesh misses, so their shares, and those of the lowest frequencies, depend on the mesh.", "Tunnelling between branches is in the conductivity, and is left out of the shares of the heat and of the medians.", "An element's sites are numbered in the order in which the structure lists them.", "The heat capacity and the diffusivity too are the vibrations' alone.", "The supercells' electrons are smeared by 0.2 eV, which weakens any anomaly that comes from the Fermi surface.", "Wavevectors q are in the reciprocal axes of the conventional cell.", "The values leave out spin–orbit coupling.", "The remaining notes are on the crystal's structure and ground state.", "r²SCAN binds trivalent Yb too weakly, by about 0.6 eV for each Yb atom beyond its usual error, and divalent YbCl₂ by 0.4, in our tests against measurement."], "caution": "The crystal's structure or ground state is in some doubt; see the notes after the results.", "values": {"conductivity_W_per_m_K": 4.1, "conductivity_by_axis_W_per_m_K": {"a": 2.1, "b": 8.6, "c": 1.5}, "isotopically_pure_conductivity_W_per_m_K": 4.3, "conductivity_in_100_nm_grains_W_per_m_K": 3.6, "conductivity_by_axis_within_one_100_nm_grain_W_per_m_K": {"a": 1.6, "b": 8.1, "c": 1.1}, "frequency_below_which_heat_is_carried_in_100_nm_grains_cm-1": {"50%": 395, "90%": 877}, "percent_of_heat_by_the_lowest_three_branches_in_100_nm_grains": 19, "lattice_thermal_diffusivity_mm2_per_s": 1.8, "isochoric_heat_capacity_MJ_per_m3_K": 2.27, "heat_carriers": {"median_free_path_nm": 5.6, "median_speed_km_per_s": 3.9, "median_lifetime_ps": 1.1, "percent_of_heat_capacity_that_carries_half_the_heat": 5.7}, "heat_carriers_along_the_best_direction": {"median_speed_km_per_s": 4.5, "median_lifetime_ps": 0.93, "percent_of_heat_capacity_that_carries_half_the_heat": 4.4}, "heat_carriers_along_the_worst_direction": {"median_speed_km_per_s": 1.5, "median_lifetime_ps": 10, "percent_of_heat_capacity_that_carries_half_the_heat": 0.25}, "frequency_below_which_heat_is_carried_cm-1": {"50%": 394, "90%": 876}, "percent_of_heat_by_frequency_cm-1": {"0 to 100": 36, "100 to 200": 6, "200 to 300": 3, "300 to 400": 12, "400 to 500": 3, "500 to 600": 16, "600 to 700": 8, "700 to 800": 3, "800 to 900": 5, "900 to 1000": 5, "over 1000": 4}, "percent_of_heat_by_branch": {"1": 10, "2": 7, "3": 6, "4": 5, "5": 3, "6": 1, "7 to 84": 68}, "modes_that_carry_the_most_heat": [{"branch": 3, "at": "q = (0, 0, 1/7)", "equivalent_wavevectors": 2, "frequency_cm-1": 29, "speed_km_per_s": 3.6, "lifetime_ps": 32, "percent_of_heat": 2.3}, {"branch": 4, "at": "q = (1/3, 0, 0)", "equivalent_wavevectors": 2, "frequency_cm-1": 54, "speed_km_per_s": 5.2, "lifetime_ps": 10.0, "percent_of_heat": 2.1}, {"branch": 5, "at": "q = (1/3, 0, 1/7)", "equivalent_wavevectors": 4, "frequency_cm-1": 60, "speed_km_per_s": 4.5, "lifetime_ps": 7.7, "percent_of_heat": 1.9}, {"branch": 1, "at": "q = (1/3, 0, 0)", "equivalent_wavevectors": 2, "frequency_cm-1": 21, "speed_km_per_s": 2.0, "lifetime_ps": 46, "percent_of_heat": 1.5}, {"branch": 2, "at": "q = (0, 0, 1/7)", "equivalent_wavevectors": 2, "frequency_cm-1": 16, "speed_km_per_s": 2.0, "lifetime_ps": 61, "percent_of_heat": 1.4}, {"branch": 1, "at": "q = (0, 1/9, 1/7)", "equivalent_wavevectors": 4, "frequency_cm-1": 30, "speed_km_per_s": 2.8, "lifetime_ps": 14, "percent_of_heat": 1.1}, {"branch": 1, "at": "q = (1/3, 1/9, 0)", "equivalent_wavevectors": 4, "frequency_cm-1": 27, "speed_km_per_s": 2.0, "lifetime_ps": 20, "percent_of_heat": 1.0}, {"branch": 2, "at": "q = (0, 1/9, 1/7)", "equivalent_wavevectors": 4, "frequency_cm-1": 34, "speed_km_per_s": 3.0, "lifetime_ps": 10, "percent_of_heat": 1.0}], "heat_capacity_weighted_anharmonic_linewidth_percent_of_frequency": 3.1, "cubic_forces_at_classical_thermal_displacements_percent_of_harmonic": 14, "four_phonon_percent_of_heat_carrying_phonons_scattering": 10, "tunnelling_percent_of_conductivity": 6}, "structure": {"cell": {"a": 11.636, "b": 4.292, "c": 6.257}, "sites": [["Yb", "4c", 0, 0.2254, 0.25], ["B", "8d", 0.1927, 0.3277, 0.6281], ["O", "8d", 0.0867, 0.2268, 0.5917], ["O", "8d", 0.2082, 0.3497, 0.1508]], "relaxed_in": "r²SCAN", "starting_structure": "a guess, made by putting other elements into another crystal's structure, and relaxing or resizing it with learned potentials"}, "ground_state": {"method": "r²SCAN", "program": "dft", "energy_above_hull_meV_per_atom": 30, "magnetic_order": "none"}, "notes_on_the_results": {"notes": ["The isotopes' scattering is by Tamura's formula, with each atom's density of modes from our own sum over 11,904 wavevectors, in place of phono3py's widths.", "The four-phonon rates are our own sum of the golden rule. Beside the quartic constants, their amplitude has the cubic ones in second order, which cancel much of the quartic term where stiff bonds swing.", "Resonances, which the three-phonon rates already count, are subtracted from the four-phonon ones, and a rate that then falls below zero is set to zero.", "The conductivity along a may not be converged, since the mesh of phonons has no more wavevectors along a than the coarser one that checks it.", "The conductivity would be 11% higher without four-phonon scattering, and 3% lower in the relaxation-time approximation.", "Our own correction for the longest sound waves, which phono3py's mesh samples poorly, gives 8% of the conductivity.", "The grains' walls are taken to scatter every phonon. The conductivity in grains includes 0.23 W/(m K) of tunnelling, which was calculated again with the walls' scattering added to the modes' widths. The values by axis within one grain include tunnelling.", "Tunnelling isn't calculated again for the mean values without four-phonon scattering and with one isotope of each element, but is held at 0.23 W/(m K).", "By the fitted force constants, the lowest optical mode at Γ is 42 cm⁻¹, moving the atoms mostly along c, with 85% of its kinetic energy on Yb and 14% on O (12% on O1); and the lowest mode of the waves that double the cell, at q = (1/2, 0, 0), is 30 cm⁻¹, moving the atoms mostly along c, with 75% of its kinetic energy on Yb and 20% on O (12% on O1). Under 40 cm⁻¹ the fit can be off by tens of cm⁻¹, and can hide a weak instability. A mode can be low because its atoms are heavy, so these shares needn't show which atom is held most loosely.", "A separate calculation of its harmonic spectrum, by frozen waves, found no imaginary mode at its own wavevectors.", "The remaining notes are on the crystal's structure and ground state.", "r²SCAN puts ytterbium's filled 4f states too high, which often closes a gap. In that functional the crystal's electrons nearly fill whole bands, so the real one may well be a semiconductor."]}, "run_times": {"this_property": ["Drawing of randomly displaced supercells: 4 s on 4 vCPUs (Intel Xeon).", "r²SCAN single point, 54 runs: from 38 s (112 atoms, 12 k-points) to 4.2 min (140 atoms, 36 k-points) on 16 vCPUs, summing to 93 min.", "phono3py and our own script, phonon Boltzmann transport with three-phonon scattering and randomly sampled four-phonon processes, after a fit of force constants to given forces (28 atoms, 189 three-phonon q-points): 20 min on 16 vCPUs (AMD EPYC).", "Together these used 30 vCPU-hours."]}}